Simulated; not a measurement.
{"material": "amorphous SiO₂/largely crystalline HfO₂ with an oxide layer of 75% B and 25% Ce", "family": "dipole layers between amorphous silica and largely crystalline hafnia", "design": {"dopant": "B", "codopant": "Ce", "share": 25}, "added_cations_1e14_per_cm2": {"B": 5.44, "Ce": 1.81}, "method": "Learned potentials made this structure. NEP89 quenched the two films, and PET-MAD relaxed them, and then, with every mass set to 25 u, melted the middle of the stack at 5000 K, held it at 3200 K for 4.5 ps, cooled it to 1400 K in 9 ps and then to 100 K, and relaxed it. r²SCAN at 500 eV (PAW, Γ point, dipole correction) then relaxed it for up to 12 steps, towards 0.12 eV/Å. Atoms tagged 0 stayed where the potentials put them, and those tagged 2 moved as one body. The undoped stacks' and crystalline oxides' values were calculated beforehand in the DFT code, with the same PAW files. A threshold shift is the vacuum step of a blank, which is the same stack with a layer of HfO₂, less this stack's.", "check_against_measurements": "This method missed its check: for six elements, differences between mean shifts were 0.32 V off, where 0.25 was allowed and predicting no change gives 0.44. That supports a large change's direction, and not its size. The other quantities are unchecked. No measured shift was compared for B. No measured shift was compared for Ce.", "limits": "There is no silicon channel, gate metal or fixed charge, and the layer was put at the interface by hand. The potentials have no explicit long-range electrostatics. PET-MAD's energies favour large dipoles more than r²SCAN's do, so it probably exaggerates differences between layers. The slab's free faces can set its gap. The melt's height is fixed by an assumed volume for each oxide, which the added thickness mostly repeats.", "note": "This is one small glass. Its step scatters from glass to glass by 0.6 to 1.2 V, depending on the layer, so only the mean of many is a prediction. A state's shares are as the DFT code divides it among the atoms, and another division would give other shares.", "zero_of_the_shifts": "The blank only adds HfO₂ to HfO₂, which should shift nothing, yet its vacuum step lies 0.26 ± 0.05 V from that of the stack with no layer, for an unknown cause. So the zero of these shifts is unsure by about that much, and those from the blank were mostly more negative than the measured ones.", "threshold_shift_of_all_cells_V": {"mean": -0.508, "standard_error": 0.073, "cells": 122, "mean_from_the_stack_with_no_layer": -0.241}, "r2SCAN": {"vacuum_step_hafnia_less_silica_eV": -0.3, "slab_gap_eV": 0.248, "highest_filled_state_shares": {"O": 0.95, "Si": 0.0, "Hf": 0.05, "Ce": 0.0, "B": 0.0}, "lowest_empty_state_shares": {"O": 0.03, "Si": 0.0, "Hf": 0.0, "Ce": 0.96, "B": 0.0}, "threshold_shift_V": -1.477, "largest_force_left_eV_per_angstrom": 0.417, "dopants": {"B": {"effective_coordination_number": 2.98, "oxygen_bond_angstrom": 1.369, "share_of_its_oxygens_on_Si": 0.31, "share_of_its_oxygens_on_Hf": 0.56}, "Ce": {"effective_coordination_number": 3.83, "oxygen_bond_angstrom": 2.117, "share_of_its_oxygens_on_Si": 0.88, "share_of_its_oxygens_on_Hf": 0.0}}, "Si_O_Si_bridges": 40, "oxygens_on_one_Si": 16, "O_O_bonds": 0}, "structure_from_the_learned_potentials": {"cell_angstrom": [10.5, 10.5, 29.0], "elements": "O O Si O Si Si Si O O O O Si O O O O O O O Si O Si O Si O Si Si O O Si O Si O O O O O Si O O Si O Si Si O O Si O O O O Si Si O O O Si O Si O O O O O O O O Si O Si Si O O O O O Hf O O Hf Hf Hf O O Hf O O O O O Hf O O Hf Hf Hf Hf O O O O O Hf O Hf O O O Hf O O O O O O O Hf Hf Hf Hf Hf O Hf Hf O O O O O O Hf O O Hf O O O Hf O O Hf O O O O O Ce O B B O O O O O B O O B B O Ce B O O", "tags": "101011100100100101101010100100100100001110111010000001001110011101100010112121111111211222211212121111211221211222221111112121111111211112211111111111111111111111111", "positions_angstrom": [[3.831, 1.633, 10.019], [4.858, 1.587, 7.559], [4.875, 6.732, 9.444], [4.294, 5.002, 6.637], [4.787, 2.134, 14.064], [4.576, 0.615, 11.155], [3.482, 4.684, 14.856], [9.667, 4.363, 6.042], [8.791, 8.791, 8.185], [4.259, 3.674, 13.741], [9.619, 6.216, 7.705], [8.195, 3.984, 6.663], [7.423, 3.606, 13.081], [8.882, 0.385, 5.091], [7.023, 5.058, 6.306], [3.929, 1.378, 15.167], [2.601, 3.229, 5.826], [3.557, 9.995, 11.535], [9.955, 2.994, 10.359], [2.325, 1.642, 5.927], [2.606, 8.647, 13.994], [7.65, 1.052, 5.936], [4.026, 5.631, 10.26], [9.894, 7.629, 8.442], [7.729, 9.722, 14.266], [5.708, 5.776, 6.894], [1.197, 8.036, 6.166], [8.804, 5.828, 13.217], [0.794, 8.129, 7.763], [0.125, 5.529, 6.611], [5.572, 7.694, 10.518], [8.999, 10.402, 8.191], [2.305, 1.253, 7.53], [7.364, 2.414, 10.294], [0.942, 1.291, 5.184], [7.701, 0.554, 7.488], [5.988, 5.991, 8.482], [3.509, 1.893, 8.436], [7.477, 8.357, 12.083], [6.363, 5.904, 12.298], [7.542, 0.844, 10.633], [0.524, 9.231, 5.313], [6.104, 7.513, 12.044], [3.839, 7.655, 14.209], [1.817, 3.619, 11.294], [8.339, 3.732, 8.259], [0.486, 2.694, 11.611], [3.242, 3.494, 8.446], [4.696, 9.592, 7.003], [5.389, 7.23, 6.233], [7.774, 2.646, 5.884], [4.857, 0.524, 6.301], [4.173, 8.086, 6.91], [8.139, 4.805, 10.781], [3.883, 7.493, 8.404], [3.593, 0.827, 5.318], [8.496, 3.513, 9.874], [10.417, 9.48, 16.205], [7.734, 5.024, 12.338], [1.544, 5.079, 7.271], [6.196, 0.616, 5.403], [4.814, 1.642, 12.465], [6.022, 0.236, 10.509], [9.964, 7.257, 10.002], [0.556, 6.672, 5.545], [8.806, 0.325, 9.728], [9.909, 2.956, 18.855], [10.387, 0.167, 5.67], [2.803, 8.039, 6.05], [2.924, 4.26, 7.041], [8.342, 9.539, 12.801], [10.269, 0.291, 7.281], [5.031, 2.781, 20.684], [8.426, 1.055, 21.159], [6.068, 4.538, 22.086], [6.605, 0.248, 16.674], [1.793, 6.284, 23.062], [4.971, 6.386, 20.785], [3.714, 4.722, 19.174], [2.18, 6.221, 19.055], [5.38, 4.873, 17.934], [8.486, 10.141, 15.979], [8.032, 0.501, 12.118], [8.336, 7.975, 21.171], [9.478, 1.036, 22.84], [0.66, 1.062, 15.362], [9.074, 6.451, 18.796], [6.067, 1.038, 22.093], [8.264, 2.785, 23.187], [3.123, 8.036, 23.024], [6.956, 6.29, 21.467], [2.057, 3.96, 14.985], [10.077, 4.61, 16.014], [1.794, 9.782, 23.066], [4.134, 8.076, 21.372], [6.957, 2.787, 21.468], [1.45, 2.902, 19.283], [8.262, 6.28, 23.183], [7.255, 9.975, 19.431], [6.706, 5.266, 19.503], [3.138, 6.812, 17.39], [8.061, 8.557, 17.074], [9.48, 4.536, 22.828], [3.065, 1.102, 19.357], [3.632, 1.297, 17.234], [3.119, 1.034, 23.014], [0.042, 2.778, 22.124], [0.28, 6.257, 14.406], [6.957, 9.788, 21.471], [8.513, 4.452, 21.042], [2.577, 6.416, 21.104], [8.262, 9.782, 23.193], [0.041, 6.283, 22.127], [0.041, 9.782, 22.136], [6.066, 8.038, 22.094], [0.754, 4.531, 23.9], [4.143, 4.54, 21.228], [4.06, 1.063, 21.157], [6.178, 9.226, 17.939], [8.603, 4.582, 18.928], [7.091, 2.291, 17.085], [7.304, 4.295, 17.233], [9.479, 8.036, 22.836], [9.913, 7.944, 17.911], [3.121, 4.538, 23.012], [5.158, 2.665, 17.613], [4.386, 9.978, 17.832], [2.515, 9.651, 21.137], [3.405, 6.08, 14.018], [8.53, 2.549, 15.036], [0.275, 3.039, 15.003], [4.968, 9.772, 20.655], [0.753, 1.036, 23.909], [9.137, 1.082, 19.251], [8.85, 1.212, 17.238], [5.031, 7.972, 13.141], [7.441, 2.452, 19.204], [1.792, 2.783, 23.061], [0.752, 8.03, 23.908], [10.033, 9.776, 18.862], [1.551, 10.044, 19.282], [0.898, 4.845, 19.251], [2.15, 2.651, 17.492], [2.536, 2.942, 21.166], [4.476, 4.838, 16.112], [1.792, 10.498, 17.225], [3.782, 3.933, 11.351], [0.589, 1.15, 20.002], [10.141, 6.158, 13.217], [0.061, 5.856, 15.721], [0.946, 1.156, 11.682], [10.448, 3.187, 13.062], [0.307, 6.396, 12.057], [1.26, 8.01, 19.066], [0.391, 6.732, 16.696], [4.299, 7.281, 16.92], [9.91, 9.225, 12.821], [4.512, 7.838, 15.687], [0.818, 0.025, 16.246], [0.378, 7.305, 11.028], [5.441, 7.16, 17.752], [1.529, 9.708, 12.461], [7.506, 2.847, 14.216], [6.296, 2.308, 14.712], [1.372, 8.218, 10.986]]}, "structure_after_r2SCAN": {"cell_angstrom": [10.5, 10.5, 29.0], "elements": "O O Si O Si Si Si O O O O Si O O O O O O O Si O Si O Si O Si Si O O Si O Si O O O O O Si O O Si O Si Si O O Si O O O O Si Si O O O Si O Si O O O O O O O O Si O Si Si O O O O O Hf O O Hf Hf Hf O O Hf O O O O O Hf O O Hf Hf Hf Hf O O O O O Hf O Hf O O O Hf O O O O O O O Hf Hf Hf Hf Hf O Hf Hf O O O O O O Hf O O Hf O O O Hf O O Hf O O O O O Ce O B B O O O O O B O O B B O Ce B O O", "tags": "101011100100100101101010100100100100001110111010000001001110011101100010112121111111211222211212121111211221211222221111112121111111211112211111111111111111111111111", "positions_angstrom": [[3.818, 1.68, 9.999], [4.858, 1.587, 7.559], [4.888, 6.748, 9.428], [4.294, 5.002, 6.637], [4.682, 2.345, 13.885], [4.616, 0.67, 11.097], [3.405, 4.948, 14.599], [9.667, 4.363, 6.042], [8.791, 8.791, 8.185], [4.124, 3.866, 13.468], [9.619, 6.216, 7.705], [8.195, 3.984, 6.663], [7.438, 3.791, 12.966], [8.882, 0.385, 5.091], [7.023, 5.058, 6.306], [3.722, 1.579, 14.876], [2.601, 3.229, 5.826], [3.635, 10.025, 11.449], [9.89, 3.06, 10.442], [2.325, 1.642, 5.927], [2.646, 8.908, 13.857], [7.65, 1.052, 5.936], [4.07, 5.624, 10.26], [9.894, 7.629, 8.442], [7.765, 9.681, 14.087], [5.708, 5.776, 6.894], [1.197, 8.036, 6.166], [8.908, 5.969, 13.099], [0.794, 8.129, 7.763], [0.125, 5.529, 6.611], [5.55, 7.778, 10.433], [8.999, 10.402, 8.191], [2.305, 1.253, 7.53], [7.314, 2.523, 10.248], [0.942, 1.291, 5.184], [7.701, 0.554, 7.488], [5.988, 5.991, 8.482], [3.509, 1.893, 8.436], [7.522, 8.55, 11.802], [6.447, 6.131, 12.278], [7.539, 0.963, 10.576], [0.524, 9.231, 5.313], [6.16, 7.7, 11.936], [3.873, 7.899, 14.03], [1.624, 4.064, 11.276], [8.339, 3.732, 8.259], [0.484, 2.884, 11.664], [3.242, 3.494, 8.446], [4.696, 9.592, 7.003], [5.389, 7.23, 6.233], [7.774, 2.646, 5.884], [4.857, 0.524, 6.301], [4.173, 8.086, 6.91], [8.116, 4.951, 10.697], [3.883, 7.493, 8.404], [3.593, 0.827, 5.318], [8.47, 3.608, 9.879], [10.353, 9.32, 16.022], [7.778, 5.212, 12.269], [1.544, 5.079, 7.271], [6.196, 0.616, 5.403], [4.786, 1.803, 12.314], [6.042, 0.317, 10.42], [10.009, 7.26, 10.007], [0.556, 6.672, 5.545], [8.812, 0.398, 9.707], [9.671, 3.105, 18.606], [10.387, 0.167, 5.67], [2.803, 8.039, 6.05], [2.924, 4.26, 7.041], [8.363, 9.678, 12.623], [10.269, 0.291, 7.281], [4.752, 2.962, 20.367], [8.119, 1.208, 20.876], [5.777, 4.714, 21.776], [6.559, 0.386, 16.264], [1.502, 6.461, 22.753], [4.697, 6.558, 20.431], [3.412, 4.815, 18.827], [1.886, 6.355, 18.643], [5.168, 4.975, 17.694], [8.531, 10.333, 15.73], [8.003, 0.693, 12.08], [8.05, 8.159, 20.854], [9.187, 1.212, 22.531], [0.302, 0.926, 15.134], [8.802, 6.584, 18.516], [5.775, 1.214, 21.783], [7.973, 2.962, 22.877], [2.832, 8.212, 22.714], [6.665, 6.466, 21.158], [1.991, 4.237, 14.794], [10.026, 4.696, 15.938], [1.502, 9.958, 22.756], [3.847, 8.237, 21.056], [6.666, 2.963, 21.158], [1.198, 3.047, 18.963], [7.971, 6.456, 22.873], [7.015, 10.163, 19.116], [6.447, 5.351, 19.238], [3.128, 6.989, 17.165], [7.985, 8.761, 16.827], [9.189, 4.712, 22.518], [2.809, 1.341, 18.984], [3.428, 1.417, 16.964], [2.828, 1.21, 22.704], [-0.249, 2.954, 21.814], [0.213, 6.502, 14.502], [6.666, 9.964, 21.161], [8.239, 4.612, 20.746], [2.307, 6.552, 20.79], [7.971, 9.958, 22.884], [-0.25, 6.46, 21.817], [-0.251, 9.958, 21.826], [5.775, 8.214, 21.785], [0.462, 4.707, 23.591], [3.836, 4.726, 20.918], [3.793, 1.253, 20.875], [6.084, 9.404, 17.551], [8.361, 4.704, 18.659], [6.917, 2.402, 16.814], [7.097, 4.41, 16.968], [9.188, 8.212, 22.526], [9.731, 8.079, 17.738], [2.83, 4.714, 22.703], [4.929, 2.783, 17.294], [4.291, 10.211, 17.472], [2.265, 9.884, 20.844], [3.387, 6.346, 13.778], [8.397, 2.656, 14.945], [0.376, 3.084, 15.172], [4.684, 9.951, 20.351], [0.462, 1.212, 23.6], [8.915, 1.227, 19.021], [8.704, 1.36, 17.043], [5.104, 8.226, 13.014], [7.207, 2.602, 18.934], [1.501, 2.959, 22.751], [0.461, 8.206, 23.598], [9.823, 9.907, 18.639], [1.329, 10.207, 19.021], [0.667, 4.952, 19.09], [1.63, 2.7, 16.989], [2.269, 3.076, 20.862], [4.426, 5.045, 15.812], [1.68, 10.523, 16.945], [3.589, 3.907, 11.197], [0.364, 1.313, 19.742], [10.194, 6.405, 13.25], [0.065, 5.934, 15.747], [1.306, 1.503, 11.557], [10.499, 3.165, 13.163], [0.452, 6.769, 12.179], [1.081, 8.184, 18.88], [0.461, 6.677, 16.831], [4.289, 7.467, 16.719], [9.936, 9.44, 12.548], [4.527, 8.064, 15.508], [0.686, -0.079, 16.006], [0.441, 7.486, 10.998], [5.413, 7.334, 17.536], [1.558, 9.894, 12.307], [7.438, 3.033, 14.098], [6.155, 2.566, 14.54], [1.408, 8.405, 10.797]]}, "run_times": ["melt and quench of 2 cells with the learned potential PET-MAD, 64 runs (165 atoms): 2,127 to 4,550 s each on 4 vCPUs (AMD EPYC, Intel Xeon).", "r²SCAN relaxation, 126 runs (165 atoms): 375 to 9,217 s each on 16 vCPUs (AMD EPYC, Intel Xeon).", "HSE06 single point, 3 runs (165 atoms): 893 to 955 s each on 16 vCPUs (Intel Xeon).", "r²SCAN relaxation, with no result as it passed its time limit: 21,604 s on 16 vCPUs (Intel Xeon)."]}